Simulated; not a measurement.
{"formula": "KCoB4O6F3", "space_group": "P2_1/c", "property": "magnetic ordering temperature, exchange couplings and magnons", "method": {"name": "r²SCAN+U (U = 2.3 eV on Co) fit to collinear orders' energies, with a classical Monte Carlo", "program": "The DFT code and UppASD 6.0.2", "known_error": "On oxides and fluorides with a U it was mostly too low, and came within a quarter of the measured ordering temperature for 7 of 9 in our first test but only 1 of 11 in a second, where it gave 0.1 to 2 times the measured one, and it was far too high for a ferromagnetic iodide."}, "notes": ["These values belong to the calculated collinear order, which may well not be the real one, and another order would have others.", "The couplings are from the energies of collinear orders, with the relaxed crystal held. 15 runs were made, in cells of up to 120 atoms. The k-meshes have 8 to 27 points.", "The model leaves out anisotropy, which can hold a collinear order against a small gain.", "The Curie–Weiss temperature is much rougher than an ordering temperature, and can have the wrong sign where couplings compete.", "A coupling's neighbours are the number of such pairs that an atom of its first site has, on average.", "With the same couplings, quantum spins S would have mean-field and Curie–Weiss temperatures (S + 1)/S times as large as these classical ones.", "With a U the couplings and magnons may still be too strong. Classical spins order too low, which can hide that in the temperature.", "The remaining notes are on the crystal's structure and ground state.", "In our tests on oxides, the gap in r²SCAN with a U missed measured ones by 0.5 eV on average, and was about as often too wide as too narrow.", "r²SCAN+U can choose the wrong magnetic order, or give one to a crystal that really has none."], "caution": "Some of these results are doubtful; see the notes after them.", "values": {"curie_temperature_K": null, "mean_field_temperature_K": 1.3, "curie_weiss_temperature_K": 1.3, "model_keeps_the_order": false, "magnon_bandwidth_meV": null, "mean_spins_with_what_they_induce_μB": {"Co": 3.0}, "chief_couplings": [{"pair": "Co–Co", "distance_Å": 4.17, "neighbours": 1, "J_meV": 0.03}, {"pair": "Co–Co", "distance_Å": 4.39, "neighbours": 2, "J_meV": 0.08}, {"pair": "Co–Co", "distance_Å": 4.42, "neighbours": 2, "J_meV": 0.04}, {"pair": "Co–Co", "distance_Å": 4.53, "neighbours": 1, "J_meV": 0.05}, {"pair": "Co–Co", "distance_Å": 7.52, "neighbours": 2, "J_meV": 0.0}, {"pair": "Co–Co", "distance_Å": 7.55, "neighbours": 1, "J_meV": 0.0}, {"pair": "Co–Co", "distance_Å": 7.58, "neighbours": 2, "J_meV": 0.0}, {"pair": "Co–Co", "distance_Å": 9.11, "neighbours": 2, "J_meV": 0.0}]}, "structure": {"cell": {"a": 9.113, "b": 7.584, "c": 8.76, "beta": 90.11}, "sites": [["K", "4e", 0.0152, 0.2298, 0.3732], ["Co", "4e", 0.491, 0.2363, 0.3792], ["B", "4e", 0.2952, 0.0807, 0.1223], ["B", "4e", 0.3018, 0.5903, 0.8763], ["B", "4e", 0.3036, 0.0808, 0.626], ["B", "4e", 0.3568, 0.5823, 0.3754], ["O", "4e", 0.3373, 0.0598, 0.2808], ["O", "4e", 0.3444, 0.2494, 0.0628], ["O", "4e", 0.355, 0.5626, 0.0311], ["O", "4e", 0.3573, 0.5665, 0.5306], ["O", "4e", 0.362, 0.0645, 0.7844], ["O", "4e", 0.3642, 0.7455, 0.31], ["F", "4e", 0.1379, 0.0663, 0.1055], ["F", "4e", 0.1459, 0.6187, 0.8781], ["F", "4e", 0.1469, 0.0713, 0.6429]], "relaxed_in": "r²SCAN+U (U = 2.3 eV on Co)", "starting_structure": "a measured one from the Crystallography Open Database"}, "ground_state": {"method": "r²SCAN+U", "program": "dft", "energy_above_hull_meV_per_atom": 0, "magnetic_order": "ferromagnetic", "kind_of_order_is_decided_in_this_method": false}, "notes_on_the_results": {"notes": ["They are fitted to E = −Σ J e·e over pairs of unit vectors, so a positive J favours parallel spins. There are 8 couplings, out to 9.1 Å, which take in those of longer bonds. The fit has no separate term for one bond within that reach, at 7.76 Å, so its coupling is either missing or taken in by others. The fit misses the energies by 0.00 meV per spin, where those energies span 0.25 meV per spin.", "All of one atom's couplings add up to: Co +0.33 meV.", "Cooled in UppASD, the model ends in another collinear order, under 0.01 meV per spin below this order. That gain is 0.7% of the cooled state's energy. In that state the Co–Co pairs at 9.11 Å that are parallel in this order have a mean cosine of −1.00.", "In a classical Monte Carlo (UppASD) the cooled state orders at 0.66 K, against 1.3 K in mean field. Since that state isn't the collinear order that was calculated, only the mean-field figure, which is nearly the same for both, is given as a value. In one direction its order has next to no stiffness, since its layers or chains are hardly coupled or since couplings cancel, and a lone layer or chain of such spins never quite orders. So the Monte Carlo's figure is only an estimate: the temperature at which the order spreads across the finite sample that was simulated, or across one of its layers. Whether and where the real crystal orders would depend on its anisotropy and on quantum fluctuations, which are left out.", "The remaining notes are on the crystal's structure and ground state.", "The magnetic order is undecided, since the lowest states are too close to rank with confidence."]}, "run_times": {"this_property": ["r²SCAN+U single point, 15 runs (spin-polarised): from 16 s to 50 s (both of those: 60 atoms, 3×3×3 k-mesh) on 16 vCPUs, summing to 8.3 min.", "UppASD, classical Heisenberg Monte Carlo temperature scan with the model's ground state (4 spins and 26 couplings per cell, supercells of some thousands of spins): 68 s on 16 vCPUs (AMD EPYC).", "Together these used 2.5 vCPU-hours."]}}